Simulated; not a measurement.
{"formula": "FeV4S8", "space_group": "P6_3/mmc", "property": "band gap", "method": {"name": "HSE06, without phonons or spin–orbit coupling", "program": "dft", "known_error": "In our tests on 44 magnetic insulators of 3d metals, HSE06 missed the measured gap, mostly an edge of absorption, by 0.7 eV on average, and was usually too wide."}, "notes": ["Whether the gap is direct is judged in the zone of the magnetic cell, which is twice as large as the crystal's primitive cell and folds its bands.", "HSE06 can open a false gap in a magnetic chalcogenide, pnictide or intermetallic compound of V, Cr, Fe, Co or Ni that is really a metal, or make a real gap far too wide: in one of our tests three times the measured one.", "The remaining notes are on the crystal's structure and ground state.", "r²SCAN can give a metal moments that are too large, or that the real one lacks, and can choose the wrong order."], "caution": "The crystal's structure or ground state is in some doubt; see the notes after the results.", "values": {"band_gap_eV": 0.82, "gap_type": "indirect", "least_direct_gap_eV": 0.91}, "structure": {"cell": {"a": 6.414, "c": 12.116}, "sites": [["Fe", "2a", 0, 0, 0], ["V", "2b", 0, 0, 0.25], ["V", "6h", 0.4938, 0.9876, 0.25], ["S", "4f", "1/3", "2/3", 0.1267], ["S", "12k", 0.1665, 0.333, 0.6296]], "relaxed_in": "r²SCAN", "starting_structure": "a guess, made by putting other elements into another crystal's structure, and relaxing or resizing it with learned potentials"}, "ground_state": {"method": "r²SCAN", "program": "dft", "energy_above_hull_meV_per_atom": 54, "band_gap_eV": 0.0, "magnetic_order": "antiferromagnetic"}, "notes_on_the_results": {"notes": ["The structure was relaxed as a metal's, since r²SCAN leaves it no gap.", "The remaining notes are on the crystal's structure and ground state.", "Another structure of this formula, one built by analogy in space group P-1, lies 33 meV per atom below the crystal.", "In its magnetic order, a distortion shifts atoms by up to 0.06 Å, which is averaged out in the structure that is given.", "The ground state's bands, in r²SCAN, touch or overlap only slightly, and that functional can close a real gap."]}, "run_times": {"this_property": ["HSE06 single point with band energies, 4 runs (52 atoms, 8 k-points, spin-polarised): from 2.6 min (bands at 5 k-points) to 5.4 min (bands at 11 k-points) on 32 vCPUs, summing to 15 min.", "PBEsol+U single point, 4 runs (52 atoms, 4 k-points, spin-polarised): 35 to 61 s each on 4 vCPUs (Intel Xeon), summing to 3.0 min.", "PBEsol+U search for the lowest filling of the orbitals (52 atoms, 4 k-points, spin-polarised, light settings): 7.8 min on 16 vCPUs (AMD EPYC).", "PBEsol+U single point, with its SCF unconverged (52 atoms, 4 k-points, spin-polarised): 7.0 min on 4 vCPUs (Intel Xeon).", "PBEsol+U single point (52 atoms, 4 k-points, spin-polarised): 9.0 min on 16 vCPUs (AMD EPYC).", "PBEsol+U single point (52 atoms, 4 k-points, spin-polarised): 4.5 min on 4 vCPUs (Intel Xeon).", "Together these used 13 vCPU-hours."]}}